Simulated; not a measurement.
{"film": "amorphous Ga–Zn oxide (Ga:Zn = 5:1)", "defect": "one added F", "series": "Added F atoms in amorphous Ga–Zn oxide (Ga:Zn = 5:1), from site to site", "method": "Plane-wave PAW DFT in our DFT code, at the one k-point (¼, ¼, ¼) and at the film's own fixed lattice. r²SCAN found the structures, with the middle of a smooth cutoff at 330 eV in the searches and then at 540 eV. HSE06, DD-PBE0 and HISS are single points at those structures, at 510 eV. DD-PBE0 has 1/ε∞ = 0.309 of exact exchange, by the film's calculated ε∞, and HISS is a double range-separated hybrid. An even number of electrons was relaxed without spin, and then tested for a lower magnetic state in r²SCAN, but not in the hybrids. \"HSE06, relaxed\" is no single point, but has each structure converged again in HSE06. At each charge DFT relaxed starting structures about the site. Where a first round of those gave a form of the wanted sort, with an even number of electrons, a learned potential proposed more. The lowest form of that sort was taken, which needn't be the lowest in the cell. Where hops were searched, it then settled, step by step, into any lower minimum that it reaches with its charge kept, either over less than 0.2 eV or, if that minimum is no hop away, by a way no higher than its lowest hop. The film wasn't annealed about it. Only the ion F⁻ was searched, between the film's atoms or in the place of an O that it pushes out. The first starts lay within about 3.5 Å of the chosen O, and were followed wherever they relaxed to. A formation energy has the Fermi level at the same method's conduction edge, counts F from ½F₂ at rest, and has Kumagai and Oba's correction for a charge's images. The edges are from a 2×2×2 mesh through Γ. Electrons that spread over more than a quarter of the atoms are the band's, and give no value. Atoms' charges and spins, lengths and harmonic wavenumbers are r²SCAN's, the last with all but the defect's own atoms held. A free energy adds the ideal gases, those atoms' modes and an O₂'s spin states, less the chosen O's three modes for each O of the film that those atoms include or replace, and no other change in the film's vibrations or edges. To see whether the glass itself had relaxed, each of r²SCAN's forms was undone and relaxed, which can miss a gain. A form one hop away wasn't, and may include one. It's the end of a hop that was recorded, and others may end lower. In, Ga and Zn count as bonded to O, F or N within 2.65, 2.35 and 2.5 Å, and to Cl within 0.35 more. Two anions are bonded within 2.1 Å, or 2.3 with Cl. A metal's count of O leaves out an added O₂. Its bond to O is broken or made if it passes that length by 0.15 Å on both sides. Coordinates are in Å from the middle of the defect's anions, or from the O that has most of a lone hole, as are a form's distances to the chosen site and to other forms. The film's change leaves out any atom that is added or taken out, with its bonds.", "film's_making": "The film is modelled by 8 cubic, periodic and stoichiometric cells of 174 atoms, with no surface and no hydrogen of their own. A learned potential cooled each from a melt, at 10 K/ps from 1,900 to 700 K, at no pressure. r²SCAN relaxed the cells to zero pressure, though a cube keeps a shear stress of about 1 GPa, and aged them: it put a vacancy (neutral, and +2) or a proton at each O, or a hydride beside each metal atom, relaxed, undid that and relaxed again, and kept any form that was over 0.04 eV lower with no O–O or metal–metal bond. A wider search can still find lower ones. A sputtered or ALD film isn't made so, and its structure may differ.", "known_errors": "At 30 sites of ten such defects in three compositions, r²SCAN's search was repeated with up to twice the starts and other random shakes. Of their 55 forms, 51 kept their energy within 0.05 eV. The other four differed by 0.3 to 0.5 eV (20 to 35% of r²SCAN's mean gap), two each way, so a search can miss a lower form. In cells four times as large, relaxed again in r²SCAN at the lower cutoff and with no new search, 55 formation energies moved by 0.13 eV, and 39 levels by 0.12 (root mean squares; both about 9% of that gap). Those of charged added O, of two holes and of two trapped electrons moved by up to 0.5. At the same structures, 16 r²SCAN levels differed in VASP by 0.04 eV, and 47 formation energies by 0.08 (root mean squares; 3 and 6% of that gap).", "lab_check": "No energy or level of this defect in an amorphous film was compared with a measurement, so those and their trends with composition are unchecked. In crystals, the enthalpies of making ZnF₂ and GaF₃ from their metals' oxides and F₂, with O₂ given off, were compared with measured ones, at 298 K and with r²SCAN's harmonic modes. HSE06's were 2.5% off (0.05 eV for each F; a root mean square), within our bar of 0.2 eV, r²SCAN's and DD-PBE0's 3%, and HISS's 6%. HSE06's gap of amorphous InGaZnO₄ is 21% under measured ones, and DD-PBE0's and HISS's are 8 to 9% over.", "cell": {"atoms": "Ga60 Zn12 O102", "side_Å": 12.77, "film's_density_g/cm³": 5.2}, "site": "cell 1, site 136, an O that was chosen at random, apart from its cell's others", "cell's_gap_eV": {"r²SCAN": 2.16, "HSE06": 3.38, "DD-PBE0": 4.69, "HISS": 4.34, "HSE06, relaxed": 3.43}, "calculated_static_permittivity_in_the_correction": 11.0, "charges": [{"charge": "−1", "starting_structures": "45", "it_is": "a fluoride ion", "its_anions": [{"atom": "F", "its_metals_(and_how_many_O_each_has)": "Ga at 1.95 Å (5 O), Ga at 2.09 Å (5 O)", "Bader_charge_e": -0.81}], "from_the_chosen_site_Å": 5.36, "film's_change": {"furthest_move": "O by 0.61 Å", "move_over_0.5_Å": "2 O"}, "atoms_within_3.5_Å_xyz": "F 0.00 0.00 0.00; Ga 0.50 1.03 1.57; Ga 1.25 -1.26 -1.10; O -0.21 2.42 0.44; O 0.68 -2.35 0.40; O 1.79 0.35 -1.97; O 0.90 -0.60 2.55; Ga -1.70 2.11 -0.61; O -0.17 -1.57 -2.37; Ga -0.89 -2.57 1.29; O -1.21 1.53 -2.33; O -1.27 1.24 2.47; O -2.97 0.84 -0.04; Zn 0.84 2.01 -2.24; O 2.49 1.55 1.18; O 2.93 -1.21 -0.06; Ga 2.08 -1.73 1.66; O -2.24 -1.38 1.79; Ga -2.70 0.41 1.75; Ga -1.60 -0.32 -2.94", "its_own_atoms'_wavenumbers_cm⁻¹": [414, 291, 199], "formation_energy_eV": {"r²SCAN": -3.42, "HSE06": -3.38, "DD-PBE0": -3.96, "HISS": -3.91, "HSE06, relaxed": -3.39}, "of_which_the_images'_correction_in_r²SCAN_eV": 0.13, "to_add_for_a_free_energy_eV": {"against": "1 bar of F₂", "100 °C": 0.33}}], "note_on_the_runs": "A run of rough relaxations has up to four, with the time of all and the steps of the longest.", "run_times": ["rough r²SCAN relaxations of a search, in our DFT code, 14 runs (174 to 175 atoms): 63 to 2,050 s each on 4 vCPUs (AMD EPYC, Intel Xeon).", "relaxations with a learned potential, and not DFT (175 atoms): 5 s on one shared H100.", "r²SCAN relaxation and single point, in our DFT code, 2 runs (174 to 175 atoms): 235 to 324 s each on 8 vCPUs (AMD EPYC, Intel Xeon).", "single points in HSE06, DD-PBE0, HISS, with the search for lower states, in our DFT code, 2 runs (174 to 175 atoms): 38 to 40 s each on one H100.", "HSE06 relaxation and single point, in our DFT code, 2 runs (174 to 175 atoms): 22 s each on one H100.", "r²SCAN force constants by finite differences, in our DFT code, 2 runs (174 to 175 atoms): 190 to 387 s each on 8 vCPUs (AMD EPYC, Intel Xeon).", "the molecule F₂ in each method, with its modes, in our DFT code (2 atoms): 155 s on 8 vCPUs (AMD EPYC).", "single points in r²SCAN, HSE06, DD-PBE0, HISS, with the search for lower states, in our DFT code (174 atoms): 123 s on one H100.", "single points in HSE06, with the search for lower states, in our DFT code (174 atoms): 44 s on one H100."]}